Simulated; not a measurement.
{"film": "Mo5Si3", "face": "Mo₅Si₃(110)", "precursor": "MoOCl4", "co_reactants": ["SiH2I2"], "about": "A calculated cycle of thermal atomic layer deposition (ALD), in growth on one face of the film itself, so it says nothing of nucleation on another material. Its values are calculated, and use a measurement only where they say so. The precursor and the process may never have been tried, and volatility wasn't calculated. * marks an adsorbed species, (g) a gas and (s) a solid. Formulas show which atoms are joined, and no multiple bonds.", "caveat": "In rev-vdW-DF2's tests of this slab with Cl, CO and an adatom, a finer k-mesh than the energies' moved an energy of adsorption by up to 0.01 eV (0.7%), a wider cell (where the site was the same) by 0.010 eV (0.5%), and more held layers by 0.11 eV (5.8%), where the percentages are of those energies' mean size.", "series": ["Thermal ALD on Mo₅Si₃(110) with SiH2I2, in which the metal's precursor changes", "Thermal ALD on Mo₅Si₃(110) from MoOCl4, in which the co-reactant changes", "Thermal ALD from MoOCl4 and SiH2I2, in which the film or its face changes"], "conditions": "MoOCl4 at 10 Pa for 2 s, then SiH2I2 at 100 Pa for 10 s, each followed by 5 s in vacuum.", "method": {"slab": "The slab was cut from the crystal at rev-vdW-DF2's lattice (a = 9.661, c = 4.905 Å), and is 6.8 Å thick, with its lowest 39% of atoms held and Si outermost. In rev-vdW-DF2 it had the lowest surface energy of 18 endings of 3 low-index faces that aren't polar, each in its smallest cell, at chemical potentials midway between those of the film's equilibria with its two neighbouring solids.", "dft": "Plane-wave PAW DFT in our DFT code. Each adsorbed fragment and each step was calculated alone on a slab about 11 to 14 Å wide. Learned potentials proposed poses and paths, and rev-vdW-DF2 gave the structures and the adsorbates' harmonic vibrations. r²SCAN+rVV10, optB88-vdW and RPBE are single points on those. optB88-vdW is close kin to rev-vdW-DF2, so their agreement shows little. RPBE has no dispersion, and can leave a molecule unbound on those structures, which acts as a false barrier to its landing, so its kinetics means little for bulky precursors.", "network": "The steps were listed by rule: the loss of each ligand, the scissions of small fragments, chosen transfers of H and of ligands, and the ways to volatile products. A step outside that list may be faster. A metal complex or silane that any of our cycles doses is taken only in the pose in which it lands, even where a step makes it on the face. Some have a form that is lower by 0.2 to about 2 eV, so such a step can be far too slow.", "rates": "Harmonic transition-state theory, on the adsorbates' own modes less a saddle's lowest, with those under 50 cm⁻¹ raised to that, and ideal gases with their full entropy. There's no tunnelling, and equivalent paths count once. Diffusion and a molecule's landing in its adsorbed state are assumed to have no barrier. An atom joins or leaves a solid, with no barrier, as a bare adatom. On a flat face a lone one usually lies well above the solid, so the last ligand may leave more easily at a real step or island. A metal atom can also do so with one of the face's O, as at a kink, and in a further run with one halogen. Either can give etching, which may or may not be real. Where DFT's layers of a compound film's own elements, or of Al or Zn, gather into islands, atoms also pass straight between those and the solids, which can speed etching as well as growth, though a step's values are a lone adatom's. Other atoms first have to leave theirs.", "simulation": "Our own mean-field rate equations, with 15 sites a nm² and nothing fitted to measurements, ran from the clean face for up to 100 cycles. Residues can go on building up for thousands, so even a growth that isn't marked as still changing may later fall, or stop. By-products never return, one with a metal, Si or B but no C or H leaves no faster than its vapour pressure in that functional allows (where it isn't also a reactant, and the calculated solids and 100 Pa of O2 can make it up; RPBE's is often many powers of ten above the others', and can give false etching), and the face keeps its structure. In a cycle, residues stay on top and block the face, and a solid that their chemical potentials favour is only noted. The precursor was also run by itself, on the steps that all its cycles on this face share, and once more with its metal's carbides, nitrides, oxides and phosphides free to grow and one atomic layer of the film within reach. Any carbon of its own can also become graphite, with no barrier, in a third such run, and in no other. In those three its own O, and its N except on a nitride, are crowded as its other fragments are. No other solid has a surface of its own, so the model can miss the growth of an oxide that ends a real window. The cycles ended sooner only where they repeated exactly, or were very slow to integrate. Any others are marked as still changing if their deposit varied by over 5% plus 0.005 atoms a nm² in the last 30, unless they swing. A swing's mean can depend on the time steps. The metal and each calculated compound of the film's two elements can grow, with no barrier to nucleation or to mixing, though a bare metal atom reaches a compound only through its pure solid, and one atomic layer of the earlier film can react in each cycle, or in the whole of a reactant's run by itself. Many windows rest on that depth. Si or B that nothing takes up stays adsorbed, so its dose limits itself by assumption. Bare foreign adatoms that are under 1e-20 a site name no solid, unless the face also holds islands of them, or bare carbon chains. A gas whose solids weren't calculated is assumed to have another halide's vapour pressure: MoOI4 takes MoOBr4's. In rev-vdW-DF2 at 300 °C, 37 pairs of one metal's like chlorides, bromides and iodides, of which at least one was under 100 Pa, differed by a mean 0.8 powers of ten (6% of the free energy of vaporisation), and Mo's and Rh's fluorides by up to 4.", "crowding": "A fragment's binding weakens as in DFT's layers of it, or of one with the same two or more atoms other than H, and steeply beyond the densest, which a small cell can make too sharp for a large ligand. Any other, and NH3, is raised by the layer's spreading pressure times its van der Waals footprint, and if it's volatile by at most its binding. Any attraction in DFT's layers is left out, unless single atoms gather into islands. A gas with a calculated vapour pressure counts as volatile above 1e-4 Pa, a sharp switch that can itself start or stop the growth. Only this cycle's own layers lend their curves, so another cycle on this face may crowd the same fragment differently. A molecule that may lie on top of the layer takes almost no room, so one that evaporates slowly can pile up past a layer. A metal complex's saddle is raised as its reactants are, and any other by the mean of its two sides. There are no hydrogen bonds between unlike species, so NH3 and H2O are hindered too much. In 5678 of our rev-vdW-DF2 calculations of a fragment or a saddle in a layer of another, made after this rule was chosen, the mean rise was 0.52 eV, and 0.80 eV by this rule, whose mean error was 0.50 eV (77% of the rises' mean size). 40% of those layers were of O, CO, Cl or F, and 75% on pure metals. A full layer can jam, since a step's products need their whole size in it, which can give a false lack of growth. Growth can be very sensitive to those sizes: making one residue 7% smaller cut one cycle's a hundredfold, and giving fragments that differ only in H their own sizes, in place of one, moved some onsets by over 200 K, in several functionals alike. The model also assumes that H crowds only H, that bare metal atoms crowd only each other, that a co-reactant's own O, N, halogen, Si, B, Al or Zn species crowd only each other (but for O beside a halide or oxide precursor), and that all the rest crowd each other. In DFT's layers those groups do crowd each other. The assumption stands in for a real layer's defects and for reactions on top of it, so the groups' amounts can add up to more than a real face holds. One further run has a single group."}, "checks_against_measurements": ["This model missed our pass mark against published processes (70% of each outcome right, and temperatures within 50 K, better than guessing their median and 75% in order). So did an earlier version, whose cases guided its changes. It ran at its own doses, on flat faces, and is fitted to no case, but wasn't built blind to any. Growth counted, self-limited or not, at any temperature that the paper tried, unless one foreign solid stayed favoured. The figures are rev-vdW-DF2's. Its new cases are too few for a pass. Of 6 processes that grew the metal, it grew it in 3, but all of those are just old cases with one more dose. In 6 that grew an oxide or a nitride, it grew no metal, but nothing else either. For 7 precursors, its temperatures of decomposition were a mean 219 K from the published ones (42% of the absolute temperature; +162 K with its sign), or 120 K (23%; +40 K) if their carbon can become graphite, against 85 K for guessing their median. Many of the published ones are only upper bounds, and one is disputed. On the old cases, which are no test of the changes, it grew the metal in 19 of the 24 that did (RPBE in 4, and rev-vdW-DF2 in 2 if every adsorbate crowds every other), and wrongly in 3 of the 11 that didn't. It was off by 78 K (16%; +58 K) in 18 lowest reported temperatures of growth, against 47 K for guessing, and by 267 K (50%; +255 K) in 8 of decomposition, or 126 K (24%; +37 K) with graphite, against 86 K. Temperatures outside 50 to 650 °C count as those ends, and without graphite 9 of the 15 precursors didn't decompose below 650 °C. Most of the processes that grew the metal burn the ligands of Ru, Rh or Ir, and none confirms the model's growth from a chloride, or of a silicide or an aluminide.", "The model also missed our pass mark on published processes for Co, Cu, Ni, Pt, W and four nitrides, with no silicide or aluminide among them. They were listed beforehand, but the model was then changed after runs on closely related cycles, and a few weren't calculated. In rev-vdW-DF2 it grew the metal in 13 of 15 that did (7 if every adsorbate crowds every other, and 4 in RPBE), though two of those were only a Cu precursor's own decomposition. The count stayed at 13 until more of nitrogen's steps were added, which made it 14, but that came after these results had been seen, so the gain is no test. It grew the metal in just 2 of 12 more that had been set aside as poorer tests. It grew a conducting nitride in 2 of 10 that did, and only from 450 °C. Of 28 that gave an oxide, another nitride or nothing, it wrongly grew the conductor in 11 (4 with that crowding), and nothing in 14. With O₂ or O₃ as the only co-reactant, all 12 processes of Co, Cu, Ni and W really gave oxides, but it gave the metal in 7. It was off by a mean 122 K (23% of the absolute temperature; +89 K with its sign) in 11 lowest reported temperatures of growth, most of all on the nitrides, against 79 K for guessing their median. In 11 temperatures of decomposition, many only bounds and none on Cu or Ni, it was off by 264 K (51%; +264 K), or 135 K (26%; +84 K) with graphite, against 66 K. Those figures count as 650 °C the 2 that didn't grow below that, and the 7 that didn't decompose (1 with graphite).", "Against the tabulated enthalpies of 26 whole reactions of 12 precursors (halides, carbonyls and RuO₄), for each molecule of precursor, the mean absolute error was 1.57 eV (47% of the mean size) in rev-vdW-DF2, 1.59 (47%) in r²SCAN+rVV10, 1.94 (57%) in optB88-vdW and 1.76 (52%) in RPBE. Every one was too far uphill in every method, so the methods' spread doesn't show this error. VASP repeated three of them in all but RPBE, and was a further 0.05 to 0.36 eV uphill (2% to 13% of the error). In rev-vdW-DF2, 93 differences between them of over 0.3 eV (5.1 on average) were 15% off, and 95% had the right sign. So rev-vdW-DF2 missed our pass mark (0.5 eV and 15%). For 3 that burn two precursors' ligands, the mean absolute error was 5.53 eV (8.9% of the mean size) in rev-vdW-DF2, 4.46 (7.1%) in r²SCAN+rVV10, 5.67 (9.1%) in optB88-vdW and 4.88 (7.8%) in RPBE. So rev-vdW-DF2 missed our pass mark (the same).", "Against 15 barriers of small molecules on Ru, Rh, Ir and NiAl, derived from measurements (three are those of functionals that match molecular beams, one of them RPBE), the mean absolute error was 0.41 eV (46% of the mean size) in rev-vdW-DF2, 0.50 (55%) in r²SCAN+rVV10, 0.35 (39%) in optB88-vdW and 0.16 (18%) in RPBE. On average rev-vdW-DF2 put the 7 from the gas 0.56 eV (77%) too low, the 5 splittings on the surface 0.29 eV (31%) too low and the 3 recombinations 0.28 eV (22%) too high. In rev-vdW-DF2, 29 differences between them of over 0.2 eV (0.87 on average) were 58% off, and 86% had the right sign. So rev-vdW-DF2 missed our pass mark (0.2 eV and 25%, with differences under 50% off and 85% right in sign). RPBE met it. Trends between faces are barely tested. No measured case had a halogen, a precursor or a large ligand, or was on Mo or a silicide.", "Against 9 binding energies of H, O and small molecules on Ru, Rh and Ir, derived from measurements, the mean absolute error was 0.33 eV (29% of the mean size) in rev-vdW-DF2, 0.49 (43%) in r²SCAN+rVV10, 0.33 (29%) in optB88-vdW and 0.29 (25%) in RPBE. In rev-vdW-DF2, all of them were too strong. RPBE's error is mostly that of NH₃ and two alkanes, which it binds too weakly or not at all. In rev-vdW-DF2, 7 differences between them of over 0.2 eV (0.61 on average) were 25% off, and 100% had the right sign. So rev-vdW-DF2 missed our pass mark (0.2 eV and 25%, with differences under 50% off and 85% right in sign). Trends between faces are barely tested. No measured case had a halogen, a precursor or a large ligand, or was on Mo or a compound."], "this_network": {"fragments": 76, "steps": {"with a saddle": 107, "with no saddle on their lowest proposed path": 5, "with an estimated top": 8, "dropped, since a fragment of theirs falls apart by itself": 2}, "layers": 10}, "how_steps_are_given": "Each functional's list is the reaction energy and the barrier (electronic, in eV), and log10 of the rate constant per second at 200, 300 and 400 °C. All are for the bare face, and count from reactants that lie apart, so crowding changes them. A rate is the constant times each reactant's coverage, and a landing's is for one site at its dose's pressure. The bonds and the prefactor are rev-vdW-DF2's, and the prefactor goes with the electronic barrier at 300 °C. The lists of fastest steps rank only scissions, chosen transfers and desorption, and not additions or most other reverse steps, which may be faster.", "cycle": {"simulation": "rev-vdW-DF2's at 400 °C", "outcome": "no growth of Mo5Si3, with solid SiO2 favoured", "route": "A closed route for one unit of film, which doesn't run at any useful rate. It's pieced together from the commonest steps in any of that simulation's cycles, with a preference for taking up a co-reactant and for ordinary by-products.", "net": {"reaction": "5 MoOCl4(g) + 26 SiH2I2(g) → Mo5Si3(s) + 5 SiCl4(g) + 13 SiI4(g) + 5 SiO(g) + 26 H2(g)", "electronic energy, and free energy at 200, 300 and 400 °C with each gas at 1 bar, in eV": {"rev-vdW-DF2": [-8.84, -17.13, -18.66, -20.21], "r²SCAN+rVV10": [-7.56, -15.85, -17.37, -18.93], "optB88-vdW": [-7.46, -15.75, -17.27, -18.83], "RPBE": [-4.95, -13.24, -14.77, -16.32]}, "agreement": "The functionals agree on the sign at 300 °C, where they differ by up to 3.89 eV, or 23% of its mean size.", "by_other_methods": {"about": "Enthalpy at 298 K, partly from measurement. The gases and the solid's free atoms are in each method, in Gaussians, with rev-vdW-DF2's vibrations. The atoms condense by their elements' measured enthalpies of sublimation (CRC Handbook, 2000), and a compound forms from its elements in rev-vdW-DF2. It has no spin–orbit coupling, whose lowering of a heavy atom would put deposition further downhill. No rate or simulation uses it. Against the tabulated enthalpies of 12 reductions of gaseous halides and oxides by H₂, the mean absolute error was 0.46 eV (20% of the mean size) in ωB97M-V, 0.55 (23%) in ωB97M(2) and 0.35 (15%) in CCSD(T). So ωB97M-V missed our pass mark (0.5 eV and 15%). On the 26 reactions by which the slabs' methods were checked, the mean absolute error was 0.72 eV (21% of the mean size) in ωB97M-V, 0.85 (25%) in ωB97M(2) and 0.32 (9.4%) in CCSD(T). On the 3 that burn ligands, the mean absolute error was 1.68 eV (2.7% of the mean size) in ωB97M-V, 1.68 (2.7%) in ωB97M(2) and 0.32 (2.1%) in CCSD(T) (on the 1 that gave a value). No scored case had Rh or Ir.", "enthalpy_at_25_°C_eV": {"CCSD(T)": -17.38, "ωB97M-V": -18.77, "ωB97M(2)": -14.93}}}, "doses": [{"dose": "MoOCl4", "sum": "5 MoOCl4(g) + 8 Si* → Mo5Si3(s) + 5 SiCl4(g) + 5 O*", "steps": [{"step": "MoOCl4(g) → MoOCl4*", "times": "5", "rev-vdW-DF2": [-3.47, 0.0, 3.7, 3.7, 3.6], "r²SCAN+rVV10": [-3.83, 0.0, 3.7, 3.7, 3.6], "optB88-vdW": [-3.39, 0.0, 3.7, 3.7, 3.6], "RPBE": [-1.52, 0.0, 3.7, 3.7, 3.6]}, {"step": "MoOCl4* → MoOCl3* + Cl*, with no saddle by assumption", "times": "5", "note": "Many starts of MoOCl4* fell apart as they relaxed on the learned potential PET-MAD, so the simulation lets it split and rejoin with no saddle, beside any path that has one. DFT didn't test that.", "reaction_energy_eV": {"rev-vdW-DF2": -1.19, "r²SCAN+rVV10": -1.21, "optB88-vdW": -1.22, "RPBE": -1.22}}, {"step": "MoOCl3* → MoOCl2* + Cl*", "times": "5", "rev-vdW-DF2": [-0.74, 0.18, 10.7, 11.0, 11.2], "r²SCAN+rVV10": [-0.8, 0.19, 10.6, 11.0, 11.2], "optB88-vdW": [-0.72, 0.17, 10.8, 11.1, 11.3], "RPBE": [-0.57, 0.16, 10.9, 11.2, 11.4], "bonds_at_the_saddle": "Mo–Cl 3.33 Å", "log10_prefactor": 12.6}, {"step": "MoOCl2* → MoOCl* + Cl*", "times": "5", "rev-vdW-DF2": [-0.13, 0.85, 4.9, 6.4, 7.5], "r²SCAN+rVV10": [-0.09, 0.92, 4.1, 5.8, 7.0], "optB88-vdW": [-0.17, 0.78, 5.6, 7.1, 8.1], "RPBE": [-0.17, 0.48, 8.8, 9.7, 10.3], "bonds_at_the_saddle": "Mo–Cl 3.90 Å", "log10_prefactor": 13.9}, {"step": "MoOCl* → MoO* + Cl*", "times": "5", "note": "Its lowest proposed path only rose, with no saddle, so the barrier is a lower bound for that path.", "rev-vdW-DF2": [0.12, 0.19, 10.5, 10.9, 11.1], "r²SCAN+rVV10": [0.19, 0.21, 10.4, 10.7, 11.0], "optB88-vdW": [0.1, 0.17, 10.7, 11.0, 11.3], "RPBE": [-0.26, 0.14, 11.1, 11.3, 11.5], "log10_prefactor": 12.6}, {"step": "MoO* → Mo(s) + O*, as at a kink, with no saddle by assumption", "times": "5", "reaction_energy_eV": {"rev-vdW-DF2": -1.42, "r²SCAN+rVV10": -1.5, "optB88-vdW": -1.4, "RPBE": -0.92}}, {"step": "3 Mo(s) + Si* → Mo3Si(s)", "times": "5/3", "reaction_energy_eV": {"rev-vdW-DF2": -1.43, "r²SCAN+rVV10": -1.61, "optB88-vdW": -1.33, "RPBE": -1.43}}, {"step": "5/4 Mo3Si(s) + Si* → 3/4 Mo5Si3(s)", "times": "4/3", "reaction_energy_eV": {"rev-vdW-DF2": -0.93, "r²SCAN+rVV10": -1.01, "optB88-vdW": -0.9, "RPBE": -0.94}}, {"step": "Cl* + Si* → SiCl*", "times": "5", "rev-vdW-DF2": [0.14, 1.08, 1.7, 3.7, 5.1], "r²SCAN+rVV10": [0.13, 1.22, 0.1, 2.4, 4.0], "optB88-vdW": [0.09, 1.03, 2.2, 4.1, 5.4], "RPBE": [-0.01, 0.91, 3.4, 5.1, 6.3], "bonds_at_the_saddle": "Si–Cl 2.17 Å", "log10_prefactor": 13.1}, {"step": "SiCl* + Cl* → SiCl2*", "times": "5", "rev-vdW-DF2": [0.33, 1.11, 1.0, 3.1, 4.5], "r²SCAN+rVV10": [0.36, 1.24, -0.3, 1.9, 3.6], "optB88-vdW": [0.3, 1.1, 1.1, 3.2, 4.6], "RPBE": [0.22, 1.1, 1.1, 3.1, 4.6], "bonds_at_the_saddle": "Si–Cl 3.04 Å", "log10_prefactor": 12.8}, {"step": "SiCl2* + Cl* → SiCl3*", "times": "5", "rev-vdW-DF2": [0.82, 1.13, 0.7, 2.8, 4.2], "r²SCAN+rVV10": [0.86, 1.19, 0.0, 2.3, 3.8], "optB88-vdW": [0.83, 1.15, 0.5, 2.6, 4.1], "RPBE": [0.8, 0.99, 2.1, 4.0, 5.2], "bonds_at_the_saddle": "Si–Cl 2.43 Å", "log10_prefactor": 12.7}, {"step": "SiCl3* + Cl* → SiCl4*", "times": "5", "rev-vdW-DF2": [1.62, 2.14, -9.8, -5.8, -3.0], "r²SCAN+rVV10": [1.55, 2.21, -10.5, -6.4, -3.5], "optB88-vdW": [1.54, 2.12, -9.6, -5.6, -2.9], "RPBE": [0.87, 1.73, -5.4, -2.2, 0.1], "bonds_at_the_saddle": "Si–Cl 2.23 Å", "log10_prefactor": 13.0}, {"step": "SiCl4* → SiCl4(g)", "times": "5", "rev-vdW-DF2": [0.4, 0.4, 12.0, 12.6, 12.9], "r²SCAN+rVV10": [0.43, 0.43, 11.8, 12.3, 12.7], "optB88-vdW": [0.51, 0.51, 10.8, 11.6, 12.1], "RPBE": [-0.22, 0.0, 13.0, 13.1, 13.1], "log10_prefactor": 16.1}]}, {"dose": "SiH2I2", "sum": "26 SiH2I2(g) + 5 O* → 13 SiI4(g) + 5 SiO(g) + 26 H2(g) + 8 Si*", "steps": [{"step": "SiH2I2(g) → SiH2I2*", "times": "26", "rev-vdW-DF2": [-2.07, 0.0, 4.7, 4.6, 4.6], "r²SCAN+rVV10": [-2.1, 0.0, 4.7, 4.6, 4.6], "optB88-vdW": [-1.99, 0.0, 4.7, 4.6, 4.6], "RPBE": [-0.53, 0.0, 4.7, 4.3, 3.8]}, {"step": "SiH2I2* → SiHI2* + H*, with no saddle by assumption", "times": "26", "note": "Many starts of SiH2I2* fell apart as they relaxed on the learned potential PET-MAD, so the simulation lets it split and rejoin with no saddle, beside any path that has one. DFT didn't test that.", "reaction_energy_eV": {"rev-vdW-DF2": -0.4, "r²SCAN+rVV10": -0.47, "optB88-vdW": -0.44, "RPBE": -0.8}}, {"step": "SiHI2* → SiI2* + H*", "times": "26", "rev-vdW-DF2": [-0.18, 0.65, 6.6, 7.8, 8.6], "r²SCAN+rVV10": [-0.18, 0.69, 6.2, 7.5, 8.4], "optB88-vdW": [-0.18, 0.65, 6.7, 7.9, 8.7], "RPBE": [-0.16, 0.68, 6.3, 7.6, 8.4], "bonds_at_the_saddle": "Si–H 2.77 Å", "log10_prefactor": 13.6}, {"step": "SiI2* → SiI* + I*", "times": "13", "rev-vdW-DF2": [-0.65, 0.3, 9.2, 9.8, 10.2], "r²SCAN+rVV10": [-0.7, 0.34, 8.8, 9.5, 9.9], "optB88-vdW": [-0.6, 0.32, 9.0, 9.6, 10.0], "RPBE": [-0.59, 0.31, 9.1, 9.7, 10.1], "bonds_at_the_saddle": "Si–I 2.77 Å", "log10_prefactor": 12.4}, {"step": "SiI* → Si* + I*", "times": "13", "rev-vdW-DF2": [-0.4, 0.46, 7.7, 8.6, 9.2], "r²SCAN+rVV10": [-0.39, 0.61, 6.1, 7.3, 8.1], "optB88-vdW": [-0.33, 0.43, 8.1, 8.9, 9.4], "RPBE": [-0.23, 0.66, 5.6, 6.8, 7.7], "bonds_at_the_saddle": "Si–I 4.07 Å", "log10_prefactor": 12.6}, {"step": "SiI2* + I* → SiI3*", "times": "13", "rev-vdW-DF2": [0.9, 0.94, 2.9, 4.6, 5.9], "r²SCAN+rVV10": [1.15, 1.23, -0.2, 2.1, 3.7], "optB88-vdW": [0.99, 1.05, 1.7, 3.7, 5.0], "RPBE": [1.3, 1.36, -1.6, 0.9, 2.7], "bonds_at_the_saddle": "Si–I 2.98 Å", "log10_prefactor": 12.9}, {"step": "SiI3* + I* → SiI4*, with no saddle by assumption", "times": "13", "note": "Many starts of SiI4* fell apart as they relaxed on the learned potential PET-MAD, so the simulation lets it split and rejoin with no saddle, beside any path that has one. DFT didn't test that.", "reaction_energy_eV": {"rev-vdW-DF2": 0.57, "r²SCAN+rVV10": 0.5, "optB88-vdW": 0.55, "RPBE": 0.38}}, {"step": "SiI4* → SiI4(g)", "times": "13", "rev-vdW-DF2": [2.72, 2.72, -10.9, -6.0, -2.6], "r²SCAN+rVV10": [2.64, 2.64, -10.1, -5.3, -2.1], "optB88-vdW": [2.67, 2.67, -10.4, -5.6, -2.3], "RPBE": [0.74, 0.74, 10.2, 11.4, 12.2], "log10_prefactor": 17.9}, {"step": "Si* + O* → SiO*", "times": "5", "rev-vdW-DF2": [0.19, 0.59, 6.7, 7.8, 8.6], "r²SCAN+rVV10": [0.29, 0.74, 5.2, 6.5, 7.5], "optB88-vdW": [0.12, 0.58, 6.9, 8.0, 8.7], "RPBE": [0.26, 0.59, 6.8, 7.8, 8.6], "bonds_at_the_saddle": "O–Si 2.30 Å", "log10_prefactor": 13.0}, {"step": "SiO* → SiO(g)", "times": "5", "rev-vdW-DF2": [2.32, 2.32, -7.3, -3.2, -0.3], "r²SCAN+rVV10": [2.62, 2.62, -10.6, -5.8, -2.6], "optB88-vdW": [2.24, 2.24, -6.5, -2.5, 0.3], "RPBE": [1.66, 1.66, -0.3, 2.6, 4.7], "log10_prefactor": 17.2}, {"step": "2 H* → H2*", "times": "26", "note": "Its top is the highest of several saddles.", "rev-vdW-DF2": [1.01, 1.18, 2.1, 4.3, 6.0], "r²SCAN+rVV10": [1.17, 1.29, 0.9, 3.4, 5.2], "optB88-vdW": [0.96, 1.14, 2.5, 4.7, 6.3], "RPBE": [0.86, 1.11, 2.8, 5.0, 6.5], "bonds_at_the_saddle": "H–H 0.76 Å", "log10_prefactor": 14.8}, {"step": "H2* → H2(g)", "times": "26", "rev-vdW-DF2": [0.06, 0.06, 11.4, 11.4, 11.3], "r²SCAN+rVV10": [0.05, 0.05, 11.5, 11.4, 11.4], "optB88-vdW": [0.07, 0.07, 11.3, 11.2, 11.2], "RPBE": [-0.01, 0.0, 12.2, 12.0, 11.8], "log10_prefactor": 11.9}]}]}, "competing_reactions": {"fastest_steps_of_each_reactant_and_ligand": {"MoOCl4*": [{"step": "MoOCl4* → MoOCl3* + Cl*", "rev-vdW-DF2": [-1.19, 0.1, 11.9, 12.1, 12.2], "r²SCAN+rVV10": [-1.21, 0.12, 11.7, 11.9, 12.1], "optB88-vdW": [-1.22, 0.08, 12.1, 12.3, 12.4], "RPBE": [-1.22, 0.06, 12.4, 12.5, 12.5], "bonds_at_the_saddle": "Mo–Cl 3.06 Å", "log10_prefactor": 13.0}, {"step": "MoOCl4* → MoCl4* + O*", "note": "In DFT further bonds parted beyond its top.", "rev-vdW-DF2": [-1.01, 0.32, 9.7, 10.2, 10.6], "r²SCAN+rVV10": [-1.07, 0.31, 9.7, 10.3, 10.7], "optB88-vdW": [-1.02, 0.31, 9.7, 10.2, 10.7], "RPBE": [-1.01, 0.31, 9.8, 10.3, 10.7], "bonds_at_the_saddle": "Mo–O 2.34 Å", "log10_prefactor": 13.0}, {"step": "MoOCl4* + Si* → MoOCl3* + SiCl*", "rev-vdW-DF2": [-1.05, 1.01, 2.8, 4.7, 6.0], "r²SCAN+rVV10": [-1.08, 1.09, 1.9, 4.0, 5.4], "optB88-vdW": [-1.13, 0.88, 4.3, 5.9, 7.0], "RPBE": [-1.23, 0.75, 5.6, 7.0, 8.0], "bonds_at_the_saddle": "Mo–Cl 3.04 Å, Cl–Si 2.20 Å", "log10_prefactor": 13.6}, {"step": "MoOCl4* → MoOCl4(g)", "rev-vdW-DF2": [3.47, 3.47, -17.6, -11.3, -6.9], "r²SCAN+rVV10": [3.83, 3.83, -21.4, -14.5, -9.7], "optB88-vdW": [3.39, 3.39, -16.7, -10.6, -6.3], "RPBE": [1.52, 1.52, 3.2, 5.8, 7.7], "log10_prefactor": 19.2}], "SiH2I2*": [{"step": "SiH2I2* → SiHI2* + H*, with no saddle by assumption", "values": "as above"}, {"step": "SiH2I2* → SiH2I* + I*", "rev-vdW-DF2": [-0.87, 0.44, 8.2, 9.1, 9.6], "r²SCAN+rVV10": [-0.95, 0.45, 8.2, 9.0, 9.6], "optB88-vdW": [-0.92, 0.46, 8.0, 8.9, 9.5], "RPBE": [-1.18, 0.43, 8.4, 9.2, 9.7], "bonds_at_the_saddle": "Si–I 3.46 Å", "log10_prefactor": 13.0}, {"step": "SiH2I2* → SiHI2* + H*", "note": "In DFT further bonds parted beyond its top.", "rev-vdW-DF2": [-0.4, 0.85, 5.2, 6.6, 7.6], "r²SCAN+rVV10": [-0.47, 0.97, 3.9, 5.6, 6.7], "optB88-vdW": [-0.44, 0.89, 4.7, 6.2, 7.3], "RPBE": [-0.8, 0.88, 4.9, 6.3, 7.4], "bonds_at_the_saddle": "Si–H 1.99 Å", "log10_prefactor": 14.1}, {"step": "SiH2I2* → SiH2I2(g)", "rev-vdW-DF2": [2.07, 2.07, -3.8, -0.1, 2.4], "r²SCAN+rVV10": [2.1, 2.1, -4.2, -0.4, 2.2], "optB88-vdW": [1.99, 1.99, -2.9, 0.6, 3.0], "RPBE": [0.53, 0.53, 12.6, 13.1, 13.1], "log10_prefactor": 18.1}]}, "the_precursor_alone": {"about": "One dose and purge of the precursor on the clean face at 400 °C, in rev-vdW-DF2's simulation.", "gases_given_off_less_taken_up_per_nm2": {"MoOCl4(g)": -930, "MoOCl3(g)": 920, "Cl2(g)": 450, "MoCl4(g)": 9.5, "SiCl4(g)": 5.6, "MoO2Cl2(g)": 0.023, "Cl(g)": 0.012}, "left_on_each_nm2": {"O*": 10, "Cl*": 1.0, "MoCl3*": 0.77}, "doubt": "For its gases to leave at 400 °C, the model's crowding has to weaken their binding: Cl2's by at least 2.6 eV. On a real face they may stay, or react in another way.", "one_of_its_routes": "MoOCl4(g) → MoOCl3(g) + 1/2 Cl2(g)", "steps": [{"step": "MoOCl4(g) → MoOCl4*", "values": "as above"}, {"step": "MoOCl4* → MoOCl3* + Cl*, with no saddle by assumption", "values": "as above"}, {"step": "MoOCl3* → MoOCl3(g)", "rev-vdW-DF2": [3.43, 3.43, -16.0, -9.8, -5.5], "r²SCAN+rVV10": [3.58, 3.58, -17.6, -11.2, -6.6], "optB88-vdW": [3.34, 3.34, -15.0, -9.0, -4.8], "RPBE": [1.63, 1.63, 3.2, 6.0, 8.0], "log10_prefactor": 20.3}, {"step": "2 Cl* → Cl2(g)", "times": "1/2", "note": "No minimum was found for Cl2*, whose pieces stand for it.", "rev-vdW-DF2": [4.95, 4.95, -36.1, -27.0, -20.7], "r²SCAN+rVV10": [5.28, 5.28, -39.6, -30.0, -23.2], "optB88-vdW": [5.01, 5.01, -36.7, -27.6, -21.2], "RPBE": [4.1, 4.1, -27.1, -19.6, -14.4], "log10_prefactor": 16.5}]}, "by_thermodynamics": {"about": "Each reactant's most favourable overall reaction by itself or with the film, whatever its rate, among the calculated solids and this network's gases, by rev-vdW-DF2's free energy at 300 °C.", "MoOCl4": {"reaction": "11/8 Mo5Si3(s) + MoOCl4(g) → 21/8 Mo3Si(s) + 1/2 SiO2(s) + SiCl4(g)", "electronic energy, and free energy at 200, 300 and 400 °C with each gas at 1 bar, in eV": {"rev-vdW-DF2": [-3.15, -2.91, -2.87, -2.82], "r²SCAN+rVV10": [-3.61, -3.37, -3.33, -3.28], "optB88-vdW": [-3.27, -3.03, -2.99, -2.94], "RPBE": [-2.65, -2.41, -2.37, -2.33]}, "agreement": "The functionals agree on the sign at 300 °C, where they differ by up to 0.96 eV, or 33% of its mean size."}, "SiH2I2": {"reaction": "1/14 Mo5Si3(s) + SiH2I2(g) → 5/14 MoSi2(s) + 1/2 SiI4(g) + H2(g)", "electronic energy, and free energy at 200, 300 and 400 °C with each gas at 1 bar, in eV": {"rev-vdW-DF2": [-0.38, -0.55, -0.57, -0.6], "r²SCAN+rVV10": [-0.36, -0.52, -0.55, -0.58], "optB88-vdW": [-0.28, -0.44, -0.47, -0.5], "RPBE": [-0.21, -0.38, -0.4, -0.43]}, "agreement": "The functionals agree on the sign at 300 °C, where they differ by up to 0.17 eV, or 34% of its mean size."}}, "decomposition_in_the_gas": {"method": "Single points in Gaussian bases in our DFT code, on PBE0-D3(BJ) structures, for the single steps that a search with the learned potential OrbMol-v2 found likeliest. Saddles have transition-state theory's rates, and bonds that break without one a ceiling, from rejoining at every collision. The rates are for 10 Pa of the vapour in 100 Pa of N2, and are forward ones alone, so less is lost where the products rejoin. Surfaces, chains and routes of several steps aren't counted, and can be far faster. Against 5 measured rates of silanes' and aluminium alkyls' eliminations at high pressure, the rates were off by a mean factor of 18.1 in ωB97M-V, 19.8 in PBE0-D3(BJ) and 86.0 in r²SCAN-D4. As free-energy barriers, in ωB97M-V, 8 differences between them of over 0.2 eV (0.68 on average) were 29% off, and 100% had the right sign. So ωB97M-V missed our pass mark (tenfold, with differences under 50% off and 85% right in sign). No transition metal's rate was checked, nor the slowing at low pressure. These rates aren't in the simulation.", "MoOCl4": {"fastest_at_400_°C": "MoOCl4 → MoOCl3 + Cl", "log10 of a ceiling on the calculated channels' forward rate per second at 200, 300 and 400 °C": {"ωB97M-V": [-3.8, -0.9, 1.0], "PBE0-D3(BJ)": [-5.6, -2.3, -0.1], "r²SCAN-D4": [-8.2, -4.3, -1.8], "ωB97M(2)": [-5.7, -2.4, -0.2], "CCSD(T)": [-4.7, -1.6, 0.4]}}, "SiH2I2": {"fastest_at_400_°C": "SiH2I2 → SiHI + HI", "log10 of the calculated channels' forward rate per second at 200, 300 and 400 °C": {"ωB97M-V": [-13.2, -8.7, -5.7], "PBE0-D3(BJ)": [-14.2, -9.5, -6.2], "r²SCAN-D4": [-14.1, -9.3, -6.1], "ωB97M(2)": [-13.8, -9.3, -6.1], "CCSD(T)": [-13.5, -9.0, -5.8]}}}}, "simulated_growth": {"about": "Simulated every 25 °C. Growth is the metal's atoms a nm² in the last cycle, and counts from 0.15. It's unlimited, as in chemical vapour deposition, if it's over 30 or if a dose of the precursor by itself still deposits over a quarter as much after 200 to 1,900 s of it, on the shared steps, which lack any traps or routes that this cycle's add. That deposit may then still be changing, by tenfold or more. What one reactant deposits otherwise is named at about that share, and etching is a net loss of the metal. Such rates assume an endless supply of gas. Self-limited growth needn't be saturated, since the cycle may clear the residues that stop a reactant by itself. A window is where growth is self-limited, the metal's share of the deposit is within 9 at.% of the film's, the precursor doesn't go on depositing with its residues, and no foreign solid is named. One is named only if it's favoured at the end of every dose (in unlimited growth, of the precursor's), among the elements and the incomplete set of compounds, nearly all binary, that were calculated. The face also has to hold over one atom a nm² of each of its foreign elements, even if only in whole ligands, so a solid may be favoured within a window too. Of several, the one that gains most for each of its atoms is named, though another may be more stable. Where the cycles swing, and no solid passes that test in all of them, one that passes it in over half of them is named. Wherever growth passed those tests as self-limited, up to five cycles were also run with the precursor's dose 100 times as long, and likewise with that of any co-reactant with Al or Zn. The precursor's part of a deposit is its metal, and that co-reactant's is all the rest. Unless that part was then under 4.5 atoms a nm², or under 7.5 times the usual growth, whole runs followed with the dose 10 and 100 times as long, and one that swings gives its mean. A rise from one length to the next is steep if each usual dose's length adds over 0.15 atoms a nm², and over a quarter of the usual growth. Growth doesn't count as self-limited where that part passes 45 atoms a nm² (80 for the precursor on a metal, with a co-reactant of Si or B, or with one of Al or Zn where the precursor alone deposits under 0.15) with or after a steep rise, even if it then levels off. Where the hundredfold dose gave under 45, but over 13.5 and over 22.5 times the usual growth, a dose 1,000 times as long was run too, which counts only if its own rise is steep. All those runs start from the clean face, which a longer dose can poison sooner, so a rise can be missed. The amounts are given up to 400 °C, and not for the further runs. All four functionals put every checked deposition from a halide, a carbonyl or RuO4 too far uphill, by about half of its enthalpy's mean size, so a lack of growth, or etching, may be false even where they agree.", "doubt": "SiO leaves as fast as its vapour pressure in the model allows at 550 to 650 °C in rev-vdW-DF2; 550 to 650 °C in optB88-vdW; 425 to 475 °C in RPBE. That rate is an upper bound, and the pressure can be several powers of ten off, so any etching, onset or end of growth there is unsure. Up to 400 °C the film is etched as MoOCl3 in only some functionals (250 to 400 °C in RPBE), so that may be their error. Near or below the simulated amounts of O*, DFT's layers rebuild the face or react, so their saturation is unsure, and a real face may go on reacting.", "rev-vdW-DF2": {"°C": [100, 150, 200, 250, 300, 350, 400], "Mo in a cycle": [0, 0, 0, 0, 0, 0, 0], "Si in a cycle": [0, 0, 0, 0, 0, 0, 0], "Mo from the precursor alone": [0, 0, 0, 0, 0, 0, 0], "at_400_°C_where_the_cycles_give_no_growth": {"left_on_each_nm2": {"O*": 21, "Si*": 18}}}, "r²SCAN+rVV10": {"outcomes": {"50 to 650 °C": "no growth of Mo5Si3, with solid SiO2 favoured"}, "°C": [100, 150, 200, 250, 300, 350, 400], "Mo in a cycle": [0, 0, 0, 0, 0, 0, 0], "Si in a cycle": [0, 0, 0, 0, 0, 0, 0], "Mo from the precursor alone": [0, 0, 0, 0, 0, 0, 0], "at_400_°C_where_the_cycles_give_no_growth": {"left_on_each_nm2": {"O*": 22, "Si*": 15}}}, "optB88-vdW": {"outcomes": {"50 to 525 °C": "no growth of Mo5Si3, with solid SiO2 favoured", "550 °C": "no growth of Mo5Si3, with solid SiO2 favoured; a dose converts or removes nearly all of the main solid within reach, so the amounts may depend on that assumed depth", "625 °C": "self-limited growth, off the film's composition, with solid SiO2 favoured; a dose converts or removes nearly all of the main solid within reach, so the amounts may depend on that assumed depth", "650 °C": "etching; a dose converts or removes nearly all of the main solid within reach, so the amounts may depend on that assumed depth"}, "°C": [100, 150, 200, 250, 300, 350, 400], "Mo in a cycle": [0, 0, 0, 0, 0, 0, 0], "Si in a cycle": [0, 0, 0, 0, 0, 0, 0], "Mo from the precursor alone": [0, 0, 0, 0, 0, 0, 0], "where_the_layer_swings_from_cycle_to_cycle_so_that_the_last_ones'_mean_is_given": "550 °C", "at_400_°C_where_the_cycles_give_no_growth": {"left_on_each_nm2": {"O*": 20, "Si*": 14, "SiO*": 0.18}}}, "RPBE": {"outcomes": {"50 °C": "no growth of Mo5Si3, with solid MoCl2 favoured", "75 to 100 °C": "no growth of Mo5Si3", "125 to 225 °C": "no growth of Mo5Si3, with solid SiO2 favoured", "250 to 650 °C": "etching; a dose converts or removes nearly all of the main solid within reach, so the amounts may depend on that assumed depth"}, "°C": [100, 150, 200, 250, 300, 350, 400], "Mo in a cycle": [0, 0.028, -0.81, -9.4], "Si in a cycle": [0, -0.48, -5.6], "Mo from the precursor alone": [0, 0, -0.023, 0, 0, -0.0082, "etches all within reach"], "still_changing_in_the_last_cycle": "150 to 175 °C", "earlier_cycles_that_did_grow_where_the_last_doesn't,_if_ten_or_more": {"200 °C": 12}, "at_225_°C_where_the_cycles_give_no_growth": {"left_on_each_nm2": {"O*": 6.2, "I*": 3.0, "Cl*": 0.17}}}, "rev-vdW-DF2, if a metal atom can join or leave the film with one halogen, as at a kink": {"50 to 375 °C": "no growth of Mo5Si3, with solid SiO2 favoured", "550 °C": "no growth of Mo5Si3, with solid SiO2 favoured", "575 °C": "self-limited growth, off the film's composition, with solid SiO2 favoured; a dose converts or removes nearly all of the main solid within reach, so the amounts may depend on that assumed depth", "600 to 650 °C": "etching; a dose converts or removes nearly all of the main solid within reach, so the amounts may depend on that assumed depth"}}, "one_simulated_cycle": {"about": "Cycle 100 of rev-vdW-DF2's simulation at 400 °C, on each nm². Only the largest amounts are given.", "doses": [{"dose": "MoOCl4", "gases_given_off_less_taken_up": {}, "left_after_its_purge": {"O*": 21, "Si*": 18}, "change_in_solids": {}}, {"dose": "SiH2I2", "gases_given_off_less_taken_up": {"SiH2I2(g)": -22, "H2(g)": 22, "SiI2(g)": 22}, "left_after_its_purge": {"O*": 21, "Si*": 18}, "change_in_solids": {}}]}, "simulated_window_up_to_400_°C": {"rev-vdW-DF2": "none", "r²SCAN+rVV10": "none", "optB88-vdW": "none", "RPBE": "none", "agreement": "No functional has one.", "rev-vdW-DF2, if every adsorbate crowds every other": "none", "rev-vdW-DF2, if a metal atom can join or leave the film with one halogen, as at a kink": "none"}}